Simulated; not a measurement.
{"formula": "Y6Co2Cu", "space_group": "Immm", "property": "a calculation that gave no result", "of": {"calculation": "a calculation of field gradients", "settings": {"element": "Cu", "spin_orbit": false}}, "method": {"name": "a calculation of field gradients, for the crystal as relaxed in r²SCAN", "program": "dft"}, "notes": ["The remaining notes are on the crystal's structure and ground state.", "r²SCAN puts the magnetic metals Cr, Fe and Co too low in energy beside many of their compounds, so one that has been made can seem unstable, most of all where that element is among its competing phases.", "r²SCAN can give a metal moments that are too large, or that the real one lacks, and can choose the wrong order."], "structure": {"cell": {"a": 9.353, "b": 9.57, "c": 9.771}, "sites": [["Y", "8l", 0, 0.3125, 0.2444], ["Y", "8m", 0.1857, 0, 0.1706], ["Y", "8n", 0.2741, 0.3247, 0], ["Co", "4g", 0, 0.1683, 0], ["Co", "4i", 0, 0, 0.389], ["Cu", "2b", 0, 0.5, 0.5], ["Cu", "2d", 0.5, 0, 0.5]], "relaxed_in": "r²SCAN", "starting_structure": "a calculated one from the Alexandria database"}, "ground_state": {"method": "r²SCAN", "program": "dft", "energy_above_hull_meV_per_atom": 45, "magnetic_order": "antiferromagnetic"}, "notes_on_the_results": {"notes": ["The electrons settled in another state when they were calculated again."]}, "run_times": {"this_calculation": ["r²SCAN single point with electric field gradients, 3 runs (36 atoms, spin-polarised): from 3.5 min (54 k-points) to 8.9 min (128 k-points) on 16 vCPUs (AMD EPYC), summing to 16 min."]}}